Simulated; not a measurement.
{"material": "amorphous SiO₂/largely crystalline HfO₂ with an oxide layer of 75% Y and 25% Ga", "family": "dipole layers between amorphous silica and largely crystalline hafnia", "design": {"dopant": "Ga", "codopant": "Y", "share": 75}, "added_cations_1e14_per_cm2": {"Ga": 1.81, "Y": 5.44}, "method": "Learned potentials made this structure. NEP89 quenched the two films, and PET-MAD relaxed them, and then, with every mass set to 25 u, melted the middle of the stack at 5000 K, held it at 3200 K for 4.5 ps, cooled it to 1400 K in 9 ps and then to 100 K, and relaxed it. r²SCAN at 500 eV (PAW, Γ point, dipole correction) then relaxed it for up to 12 steps, towards 0.12 eV/Å. Atoms tagged 0 stayed where the potentials put them, and those tagged 2 moved as one body. The undoped stacks' and crystalline oxides' values were calculated beforehand in the DFT code, with the same PAW files. A threshold shift is the vacuum step of a blank, which is the same stack with a layer of HfO₂, less this stack's.", "check_against_measurements": "This method missed its check: for six elements, differences between mean shifts were 0.32 V off, where 0.25 was allowed and predicting no change gives 0.44. That supports a large change's direction, and not its size. The other quantities are unchecked. No measured shift was compared for Ga. Measured with Y alone, in other stacks: −0.14 V for 0.1 nm of its oxide, and −0.22 V for 0.7 nm (Zheng et al., IEEE Transactions on Electron Devices, 2022).", "limits": "There is no silicon channel, gate metal or fixed charge, and the layer was put at the interface by hand. The potentials have no explicit long-range electrostatics. PET-MAD's energies favour large dipoles more than r²SCAN's do, so it probably exaggerates differences between layers. The slab's free faces can set its gap. The melt's height is fixed by an assumed volume for each oxide, which the added thickness mostly repeats.", "note": "This is one small glass. Its step scatters from glass to glass by 0.6 to 1.2 V, depending on the layer, so only the mean of many is a prediction. A state's shares are as the DFT code divides it among the atoms, and another division would give other shares.", "zero_of_the_shifts": "The blank only adds HfO₂ to HfO₂, which should shift nothing, yet its vacuum step lies 0.26 ± 0.05 V from that of the stack with no layer, for an unknown cause. So the zero of these shifts is unsure by about that much, and those from the blank were mostly more negative than the measured ones. This layer's mean shift is negative from the blank and positive from the stack with no layer, so the calculation doesn't show which way it moves a threshold.", "threshold_shift_of_all_cells_V": {"mean": -0.229, "standard_error": 0.067, "cells": 128, "mean_from_the_stack_with_no_layer": 0.036}, "r2SCAN": {"vacuum_step_hafnia_less_silica_eV": -0.687, "slab_gap_eV": 4.449, "highest_filled_state_shares": {"O": 0.96, "Si": 0.01, "Hf": 0.02, "Y": 0.01, "Ga": 0.0}, "lowest_empty_state_shares": {"O": 0.44, "Si": 0.01, "Hf": 0.47, "Y": 0.06, "Ga": 0.02}, "threshold_shift_V": -0.73, "largest_force_left_eV_per_angstrom": 0.447, "dopants": {"Ga": {"effective_coordination_number": 4.39, "oxygen_bond_angstrom": 1.879, "share_of_its_oxygens_on_Si": 0.22, "share_of_its_oxygens_on_Hf": 0.56}, "Y": {"effective_coordination_number": 5.71, "oxygen_bond_angstrom": 2.292, "share_of_its_oxygens_on_Si": 0.62, "share_of_its_oxygens_on_Hf": 0.35}}, "Si_O_Si_bridges": 40, "oxygens_on_one_Si": 16, "O_O_bonds": 0}, "structure_from_the_learned_potentials": {"cell_angstrom": [10.5, 10.5, 29.0], "elements": "O O O O O O Si O O O O O Si Si O O Si O O Si O O Si Si O O O Si O Si Si O O O O O Si O O O Si O O Si Si Si O Si Si Si Si Si O O Si Si O O O O O Si O O Si O O O O O O O Hf O Hf Hf O Hf Hf Hf O Hf O O O O O O O Hf Hf O Hf Hf O O O O Hf O O O Hf O O O O Hf O O O O O Hf O O O Hf Hf Hf O Hf O O O Hf Hf O O O O O O O O O O Hf Hf O O O Hf O O Y Y O O Y Ga Y O Y O Y O O O O Ga O O O", "tags": "11011101000011110100001111110101011001101010001011111001111110011000000121112121222212212121211121221121211211122111211112222122112212222121112211111111111111111111", "positions_angstrom": [[8.614, 3.617, 11.382], [2.547, 1.454, 15.084], [5.738, 10.232, 6.243], [5.639, 4.876, 13.36], [0.958, 7.205, 9.453], [4.273, 1.096, 10.701], [6.43, 6.566, 7.472], [1.074, 8.126, 11.829], [1.25, 0.537, 7.356], [0.655, 1.933, 5.236], [3.642, 8.702, 6.682], [6.142, 5.999, 8.993], [5.283, 3.397, 14.097], [5.203, 6.955, 10.002], [10.064, 1.314, 9.022], [5.736, 10.309, 12.428], [0.728, 7.141, 7.873], [2.24, 1.898, 9.386], [9.621, 7.134, 5.326], [8.644, 1.46, 8.211], [10.139, 5.967, 7.63], [3.02, 0.403, 5.564], [4.213, 5.567, 12.666], [9.044, 9.317, 16.061], [9.432, 8.552, 10.362], [7.782, 2.5, 9.119], [2.302, 10.195, 12.841], [0.028, 7.386, 10.748], [0.461, 9.756, 5.131], [6.436, 8.834, 12.271], [0.999, 1.764, 8.393], [4.61, 6.096, 11.203], [2.16, 6.698, 7.22], [8.047, 9.161, 12.331], [3.245, 4.328, 12.487], [4.944, 6.432, 6.757], [1.363, 0.512, 5.74], [8.307, 0.754, 10.887], [0.052, 6.636, 18.304], [7.773, 0.113, 7.985], [3.273, 0.635, 9.542], [8.379, 9.39, 5.814], [4.159, 3.719, 15.172], [7.14, 9.61, 6.871], [4.124, 10.233, 6.621], [3.674, 7.267, 7.392], [6.422, 2.313, 11.432], [10.28, 2.947, 6.221], [1.512, 9.756, 11.556], [9.067, 9.882, 11.285], [3.16, 0.224, 15.945], [7.867, 2.336, 10.736], [9.148, 5.197, 13.601], [0.056, 8.493, 7.277], [9.87, 8.713, 5.824], [5.299, 1.277, 11.927], [0.039, 10.464, 11.654], [3.317, 9.239, 15.26], [3.558, 6.614, 13.723], [1.343, 4.003, 15.092], [1.866, 0.168, 16.971], [9.252, 5.818, 6.274], [8.962, 2.128, 6.759], [5.988, 8.185, 10.796], [9.716, 4.567, 12.155], [9.746, 4.379, 5.63], [3.961, 7.389, 8.987], [6.796, 8.162, 7.535], [7.65, 5.815, 6.679], [4.055, 0.388, 8.114], [0.745, 3.134, 7.536], [2.314, 9.933, 10.132], [5.207, 6.592, 22.339], [8.637, 1.608, 20.182], [5.196, 0.182, 18.607], [6.899, 3.0, 19.686], [5.206, 2.708, 23.812], [6.975, 8.185, 19.776], [3.456, 4.004, 23.442], [3.369, 2.874, 19.708], [1.707, 2.708, 23.815], [6.958, 9.255, 23.44], [10.457, 0.225, 22.054], [6.956, 2.754, 21.858], [4.275, 8.836, 17.938], [5.209, 7.96, 23.81], [5.206, 10.4, 23.864], [0.462, 3.633, 12.412], [3.454, 2.753, 21.857], [8.807, 5.514, 18.258], [3.456, 9.254, 23.44], [7.111, 6.758, 18.272], [6.954, 4.004, 23.442], [7.725, 2.438, 16.317], [3.402, 6.283, 18.1], [10.452, 1.339, 18.366], [3.456, 0.226, 22.05], [6.978, 1.598, 18.167], [8.704, 6.59, 22.34], [10.46, 8.005, 21.854], [5.327, 1.639, 20.204], [8.626, 4.122, 19.82], [10.457, 9.252, 23.441], [1.684, 9.2, 19.518], [3.458, 5.477, 22.053], [7.742, 8.374, 15.701], [3.417, 1.151, 18.698], [1.706, 6.59, 22.338], [1.664, 4.099, 20.23], [5.408, 6.369, 16.169], [1.12, 6.552, 15.296], [8.707, 7.959, 23.811], [8.706, 10.401, 23.869], [10.371, 2.887, 19.8], [4.739, 0.409, 16.484], [8.768, 9.366, 20.038], [10.457, 2.752, 21.86], [8.627, 0.22, 18.538], [10.402, 8.107, 19.675], [1.638, 5.356, 18.715], [1.588, 1.598, 20.252], [5.208, 1.341, 22.34], [3.458, 8.003, 21.855], [1.706, 5.15, 23.865], [5.206, 5.15, 23.867], [5.445, 5.665, 18.132], [1.706, 1.34, 22.342], [8.708, 2.709, 23.815], [5.236, 6.777, 20.018], [5.097, 4.066, 19.413], [8.703, 5.15, 23.868], [6.955, 5.476, 22.052], [1.77, 6.829, 20.205], [6.96, 8.005, 21.854], [1.706, 7.958, 23.809], [6.959, 0.228, 22.052], [1.707, 10.4, 23.868], [3.555, 8.036, 19.625], [10.455, 4.004, 23.444], [5.168, 9.349, 20.176], [6.9, 9.541, 18.238], [8.74, 6.828, 20.16], [8.708, 1.342, 22.343], [10.454, 5.476, 22.054], [7.086, 4.13, 17.702], [7.32, 6.305, 14.687], [3.094, 5.534, 15.572], [6.137, 7.906, 13.562], [9.628, 9.121, 17.649], [1.56, 8.413, 14.211], [1.682, 0.358, 18.792], [5.421, 8.698, 15.926], [10.221, 9.238, 14.995], [2.193, 2.749, 13.318], [6.701, 2.93, 14.732], [1.066, 2.419, 16.57], [9.49, 2.926, 15.924], [9.965, 5.98, 11.293], [2.639, 3.687, 17.89], [8.883, 5.652, 16.202], [10.351, 5.168, 15.118], [4.667, 2.136, 13.177], [8.412, 0.395, 16.344], [0.026, 4.118, 18.133]]}, "structure_after_r2SCAN": {"cell_angstrom": [10.5, 10.5, 29.0], "elements": "O O O O O O Si O O O O O Si Si O O Si O O Si O O Si Si O O O Si O Si Si O O O O O Si O O O Si O O Si Si Si O Si Si Si Si Si O O Si Si O O O O O Si O O Si O O O O O O O Hf O Hf Hf O Hf Hf Hf O Hf O O O O O O O Hf Hf O Hf Hf O O O O Hf O O O Hf O O O O Hf O O O O O Hf O O O Hf Hf Hf O Hf O O O Hf Hf O O O O O O O O O O Hf Hf O O O Hf O O Y Y O O Y Ga Y O Y O Y O O O O Ga O O O", "tags": "11011101000011110100001111110101011001101010001011111001111110011000000121112121222212212121211121221121211211122111211112222122112212222121112211111111111111111111", "positions_angstrom": [[8.636, 3.5, 11.266], [2.7, 1.277, 14.971], [5.738, 10.232, 6.243], [5.634, 4.653, 13.307], [1.004, 7.203, 9.439], [4.263, 0.996, 10.682], [6.43, 6.566, 7.472], [1.107, 8.143, 11.782], [1.25, 0.537, 7.356], [0.655, 1.933, 5.236], [3.642, 8.702, 6.682], [6.142, 5.999, 8.993], [5.335, 3.167, 14.105], [5.14, 6.845, 10.007], [10.062, 1.337, 9.023], [5.68, 10.167, 12.434], [0.728, 7.141, 7.873], [2.242, 1.886, 9.391], [9.621, 7.134, 5.326], [8.644, 1.46, 8.211], [10.139, 5.967, 7.63], [3.02, 0.403, 5.564], [4.243, 5.458, 12.696], [9.032, 8.766, 15.768], [9.403, 8.424, 10.332], [7.714, 2.464, 9.084], [2.23, 10.498, 12.628], [0.061, 7.33, 10.725], [0.461, 9.756, 5.131], [6.396, 8.694, 12.235], [0.999, 1.764, 8.393], [4.527, 5.87, 11.151], [2.16, 6.698, 7.22], [7.987, 9.076, 12.26], [3.178, 4.271, 13.02], [4.944, 6.432, 6.757], [1.363, 0.512, 5.74], [8.236, 0.636, 10.759], [0.026, 5.909, 18.051], [7.773, 0.113, 7.985], [3.248, 0.593, 9.518], [8.379, 9.39, 5.814], [4.555, 3.461, 15.478], [7.14, 9.61, 6.871], [4.124, 10.233, 6.621], [3.674, 7.267, 7.392], [6.41, 2.186, 11.445], [10.28, 2.947, 6.221], [1.447, 9.795, 11.462], [8.992, 9.777, 11.204], [3.249, -0.078, 15.677], [7.824, 2.232, 10.688], [9.246, 4.927, 13.428], [0.056, 8.493, 7.277], [9.87, 8.713, 5.824], [5.28, 1.14, 11.919], [-0.06, 10.397, 11.557], [3.413, 9.05, 14.803], [3.66, 6.604, 13.69], [1.256, 3.585, 14.984], [1.872, -0.352, 16.572], [9.252, 5.818, 6.274], [8.962, 2.128, 6.759], [5.901, 8.07, 10.783], [9.82, 4.393, 11.976], [9.746, 4.379, 5.63], [3.961, 7.389, 8.987], [6.796, 8.162, 7.535], [7.65, 5.815, 6.679], [4.055, 0.388, 8.114], [0.745, 3.134, 7.536], [2.25, 9.892, 10.026], [5.151, 5.814, 22.054], [8.605, 0.839, 19.92], [5.173, -0.526, 18.358], [6.825, 2.278, 19.431], [5.15, 1.93, 23.527], [6.911, 7.406, 19.472], [3.401, 3.226, 23.157], [3.313, 2.106, 19.441], [1.651, 1.931, 23.53], [6.902, 8.477, 23.155], [10.401, -0.553, 21.769], [6.901, 1.976, 21.573], [4.147, 8.208, 17.601], [5.154, 7.182, 23.525], [5.151, 9.623, 23.579], [0.585, 3.451, 12.097], [3.399, 1.976, 21.572], [8.766, 4.785, 18.064], [3.401, 8.477, 23.155], [7.058, 5.972, 18.013], [6.899, 3.226, 23.157], [7.609, 1.794, 16.051], [3.317, 5.512, 17.69], [10.403, 0.619, 18.078], [3.401, -0.552, 21.766], [6.942, 0.894, 17.93], [8.649, 5.813, 22.055], [10.404, 7.227, 21.569], [5.285, 0.888, 19.942], [8.563, 3.357, 19.577], [10.401, 8.474, 23.156], [1.618, 8.475, 19.156], [3.402, 4.699, 21.768], [7.787, 7.771, 15.438], [3.356, 0.341, 18.504], [1.651, 5.812, 22.053], [1.615, 3.36, 20.008], [5.445, 5.964, 15.92], [1.132, 6.225, 15.031], [8.652, 7.182, 23.526], [8.651, 9.623, 23.584], [10.328, 2.128, 19.543], [4.799, -0.038, 16.292], [8.724, 8.592, 19.718], [10.402, 1.974, 21.575], [8.567, -0.498, 18.271], [10.379, 7.379, 19.402], [1.604, 4.601, 18.476], [1.511, 0.827, 19.971], [5.152, 0.563, 22.055], [3.402, 7.226, 21.57], [1.651, 4.372, 23.58], [5.151, 4.372, 23.582], [5.388, 4.89, 17.713], [1.651, 0.563, 22.057], [8.652, 1.932, 23.53], [5.143, 6.013, 19.639], [5.035, 3.3, 19.079], [8.647, 4.372, 23.583], [6.9, 4.699, 21.768], [1.757, 6.095, 19.919], [6.905, 7.227, 21.57], [1.651, 7.181, 23.524], [6.904, -0.549, 21.767], [1.652, 9.622, 23.583], [3.519, 7.32, 19.285], [10.4, 3.226, 23.159], [5.108, 8.572, 19.88], [6.843, 8.797, 17.963], [8.7, 6.063, 19.876], [8.653, 0.564, 22.058], [10.399, 4.699, 21.769], [7.071, 3.426, 17.41], [7.382, 5.834, 14.567], [3.038, 5.082, 15.257], [6.137, 7.655, 13.422], [9.65, 8.502, 17.311], [1.592, 8.099, 14.101], [1.61, -0.364, 18.42], [5.362, 8.172, 15.581], [10.171, 8.836, 14.656], [2.145, 2.328, 13.099], [6.807, 2.57, 14.423], [0.946, 1.862, 16.345], [9.373, 2.222, 15.726], [10.081, 5.878, 11.223], [2.533, 2.862, 17.708], [8.894, 5.066, 16.014], [10.384, 4.845, 14.948], [4.582, 2.023, 13.12], [8.282, -0.256, 16.087], [-0.028, 3.404, 17.908]]}, "run_times": ["melt and quench of 2 cells with the learned potential PET-MAD, 64 runs (164 atoms): 2,831 to 5,038 s each on 4 vCPUs (AMD EPYC, Intel Xeon).", "r²SCAN relaxation, 128 runs (164 atoms): 103 to 878 s each on 16 vCPUs (AMD EPYC, Intel Xeon).", "HSE06 single point, 4 runs (164 atoms): 434 to 702 s each on 16 vCPUs (AMD EPYC, Intel Xeon)."]}